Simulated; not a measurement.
{"formula": "Zr3O3N2", "space_group": "Cmcm", "property": "point defect", "of": {"defect": "N vacancy"}, "method": {"name": "DD-RSH-CAM supercell at one k-point, with the atoms held where r²SCAN left them after a search in PBEsol, and corrected for its size", "program": "VASP 6.6.1, with our DFT code for the band gap and the permittivities, and pydefect 0.10.1 for the correction", "known_error": "Seven anion vacancies' levels were 0.2 eV from measured ones on average."}, "notes": ["Charges from +3 to +1 were calculated, in a supercell of 80 atoms whose images lie 10.6 Å apart. There, at one mean-value k-point, away from Γ, VASP relaxed five defect structures with PBEsol, and then, with r²SCAN, the best at each charge that the defect held. A relaxation stops, often at its first step in the second functional, once it is predicted to gain under 4 meV more in the first or 8 meV in the second, and that gain is counted. One that runs out of steps may have up to 50 meV left. The size correction (after Kumagai and Oba) uses a static permittivity of 13 to 25 by axis.", "VASP then ran DD-RSH-CAM on three of the defect's structures and on the perfect cell, with the atoms held. Those are the states that were stable in r²SCAN or might become so, and the hybrid hasn't tested any other charge. The valence-band top is the perfect cell's highest level, moved by r²SCAN's step from its k-point to the true top, and the gap of 4.8 eV is DD-RSH-CAM's by our DFT code. DD-RSH-CAM's share of exact exchange falls from 100% at short range to 19% at long range, which is the inverse of the crystal's electronic permittivity, and is half way between at 0.4 Å. Where a band edge is made of d levels whose shell isn't full, DD-RSH-CAM's gap can be far too wide: by 1 to 3 eV in the monoxides from MnO to NiO (Liu et al., 2020, J. Phys.: Condens. Matter 32, 015502). In our tests it is 0.7 eV too wide in TiO₂, whose shell is empty, and in LiCoO₂, whose cobalt has no moment, it is 6.5 eV where HSE06 gives 4.2.", "The remaining notes are on the crystal's structure and ground state.", "The gap in r²SCAN is typically 20 to 30% too narrow, by our tests."], "caution": "Some of these results are doubtful; see the notes after them.", "structure": {"cell": {"a": 4.048, "b": 10.643, "c": 10.646}, "sites": [["Zr", "4c", 0, 0.1909, 0.25], ["Zr", "8f", 0, 0.1434, 0.5577], ["O", "4c", 0, 0.753, 0.25], ["O", "8f", 0, 0.0436, 0.1156], ["N", "8f", 0, 0.2987, 0.0789]], "relaxed_in": "r²SCAN", "starting_structure": "a calculated one from the Materials Project"}, "values": {"host_band_gap_eV": 4.81, "stable_charges": null, "transition_levels": [{"charges": "+3/+2", "above_valence_band_eV": 2.09, "below_conduction_band_eV": 2.72}, {"charges": "+2/+1", "above_valence_band_eV": null, "below_conduction_band_eV": null}, {"charges": "+1/0", "above_valence_band_eV": null, "below_conduction_band_eV": null}]}, "ground_state": {"method": "r²SCAN", "program": "our DFT code", "energy_above_hull_meV_per_atom": 7, "magnetic_order": "none"}, "notes_on_the_results": {"notes": ["The study in r²SCAN has these doubts. A separate search, for the crystal's doping limits, found this defect lower, with a formation energy at the valence-band top of 7.23 eV at a charge of −1, 11.23 eV at −2 and 15.51 eV at −3. So which charges are stable isn't settled, nor is any level or energy that this undercuts. With the Fermi level at the valence-band top, O on N's site and a distant vacancy of O together cost 1.1 eV less, so there this vacancy may turn into such a pair. The hybrid ran only on its structures, so a level beside a charge of +1, 0, −1, −2 and −3 isn't settled here either.", "As the Fermi level rises through the gap, the defect's charge seems to go from +3 to +2, then +1, then 0. (+3/+2) lies 2.09 eV above the valence-band top and 2.72 eV below the conduction-band bottom. (+2/+1) isn't settled, and came out 2.64 eV above the valence-band top and 2.17 eV below the conduction-band bottom. (+1/0) isn't settled: at a charge of 0, its electron might trap itself in so polar a crystal, and no distortion that would trap it was calculated. It isn't known whether the defect can turn negative.", "Counting from the valence-band top, the study from r²SCAN's energies, in HSE06's gap of 4.1 eV, has (+3/+2) at 1.65 eV; (+2/+1) at 2.19 eV; (+1/0) not settled. That puts (+3/+2) 2.43 eV and (+2/+1) 1.88 eV below HSE06's conduction-band bottom.", "At a charge of +3, its 4 nearest Zr (at first 2.13 to 2.20 Å away) move about 0.25 Å outwards. At a charge of +2, with one unpaired electron and 62% of the atoms' spin on four Zr, its 4 nearest Zr (at first 2.13 to 2.20 Å away) move about 0.15 Å outwards. At a charge of +1, its 4 nearest Zr (at first 2.13 to 2.20 Å away) move about 0.05 Å outwards.", "Another form of this crystal is 4 meV per atom lower, so this one may be unstable to a distortion that this supercell can't hold."]}, "run_times": {"this_property": ["Our DFT code, r²SCAN DFPT permittivity and Born charges with their ground state (16 atoms, 48 k-points, further k-points of its own for the field's response): 24 s on 16 vCPUs (AMD EPYC).", "Our DFT code, RPA@r²SCAN dielectric matrix at one q-point with its ground state (16 atoms, 3 k-points, 957 empty bands, 150 eV screening cutoff): 25 s on 16 vCPUs (Intel Xeon).", "Our DFT code, DD-RSH-CAM single point (16 atoms, 24 k-points): 26 s on 16 vCPUs (AMD EPYC).", "Our DFT code, DD-RSH-CAM's screened stand-in single point with band energies (16 atoms, 24 k-points, bands at 2 k-points): 53 s on 16 vCPUs (Intel Xeon).", "Our DFT code, r²SCAN single point (16 atoms, 48 k-points): 5 s on 4 vCPUs (AMD EPYC 9R45).", "Our DFT code, HSE06 single point with band energies (16 atoms, 24 k-points, bands at 2 k-points): 43 s on 16 vCPUs (Intel Xeon).", "Our DFT code, r²SCAN single point with band energies (16 atoms, 96 k-points, bands at 4 k-points): 10 s on 4 vCPUs (AMD EPYC 9R45).", "Our DFT code, r²SCAN DFPT Γ-point phonons, permittivity and Born charges with their ground state (16 atoms, 48 k-points, further k-points of its own for the field's response): 45 s on 16 vCPUs (AMD EPYC).", "pydefect, finite-size charge corrections, 11 runs: 2 to 4 s each on 4 vCPUs (Intel Xeon), summing to 26 s.", "Its runs, timed or not, include those on the perfect crystal, and the semilocal search for the defect's structures."]}}